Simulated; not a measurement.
{"formula": "Ce2Ni2In", "space_group": "P4/mbm", "property": "optical response and colour of a metal", "method": {"name": "r²SCAN", "program": "dft", "known_error": "In our tests on 21 metals, its reflectance near 633 nm missed the measured one by 4 percentage points in the median, but by 19 to 28 in copper, TiN and AuAl₂, and in an earlier test by 38 in VN."}, "notes": ["The spectrum is that of independent particles, without local fields or spin–orbit coupling. The free electrons' damping isn't calculated, but taken as 0.1 eV. The transitions between bands are smeared by 0.1 eV, and their lifetimes, which would smooth peaks and dips, are left out.", "A reflectance is a flat surface's at normal incidence, and the colour is that of its mirror reflection in daylight. They and ε are means over polarisations. The film is free-standing and has that mean ε, and the sunlight is AM1.5G. The sphere is far smaller than the wavelength, and a value for a range is a mean over photon energy. The dip is the lowest clear local minimum from 390 to 750 nm, and its place is only rough.", "Correlation, which makes the electrons of a narrow f band heavier, is left out, so the real plasma energies are probably lower. r²SCAN misplaces the f levels of Ce, so the transitions from or to them are unreliable.", "The lowest plasmon is taken as the first energy at which ε₁ rises through zero with an ε₂ under 2, or under 5 if that zero is sharp. The strongest peak of energy loss can lie far higher. Over 8 eV ε₁ often grazes zero, so the plasmon can be many eV wide, and another zero could have counted. Its energy hasn't been tested against measurement.", "The remaining notes are on the crystal's structure and ground state.", "r²SCAN leaves the 4f electron of trivalent Ce at the Fermi level, which can make an insulator a metal. A partly filled 4f shell has several states in r²SCAN, and a calculation can end in one that is up to 0.1 eV per atom above the lowest."], "structure": {"cell": {"a": 7.516, "c": 3.597}, "sites": [["Ce", "4g", 0.1722, 0.6722, 0], ["Ni", "4h", 0.3746, 0.8746, 0.5], ["In", "2b", 0, 0, 0.5]], "relaxed_in": "r²SCAN", "starting_structure": "a calculated one from the Materials Project"}, "values": {"unscreened_plasma_energy_of_free_electrons_eV": 2.63, "least_unscreened_plasma_energy_over_polarisations_eV": 2.45, "polarisation_of_plasmon_and_onset": "along c", "lowest_plasmon_eV": 13.13, "interband_onset_eV": null, "reflectance_percent": {"450 nm": 52, "550 nm": 53, "633 nm": 54, "650 nm": 55}, "permittivity_at_633_nm": {"ε1": 0.64, "ε2": 21}, "dip_in_reflectance": {"wavelength_nm": 490, "reflectance_percent": 51}, "interband_ε2": {"0.5 eV": 60, "0.75 eV": 49, "1 eV": 36, "1.25 eV": 33, "1.5 eV": 27, "2 eV": 21, "3 eV": 19, "5 eV": 7.9}, "colour_CIELAB": {"L*": 78, "a*": 1, "b*": 1, "C*": 1}, "sunlight_absorbed_by_an_opaque_piece_percent": 42, "daylight_through_a_10_nm_film_percent": 22, "width_of_hyperbolic_range_eV": 0.0, "absorption_of_a_small_sphere_in_water_um2_per_um3": {"400 to 700 nm": 13, "700 to 1350 nm": 4.7}, "mean_interband_ε2_from_800_to_2500_nm": 40}, "ground_state": {"method": "r²SCAN", "program": "dft", "energy_above_hull_meV_per_atom": 0, "magnetic_order": "none"}, "notes_on_the_results": {"notes": ["The free electrons' plasma energy is 2.63 eV (2.4 across c and 3.0 along c). The plasmon is given for light polarised along c, where the crystal conducts best. That polarisation's ε₁ first rises through zero at 0.61 eV, but with an ε₂ of 53 that is too damped to count as a plasmon. The lowest zero that is sharp, or has little loss, is the plasmon at 13.13 eV.", "For light polarised along c, the ε₂ of the transitions between bands is already over 1 at 0.3 eV, the lowest energy that is looked at, so no onset is given. A clear window, in which it stays under 1 just above the plasmon, is looked for only where the plasmon lies under 5 eV.", "At 633 nm, by axis, ε is −0.39 + 20i across c and 2.7 + 24i along c.", "The absorption of a small sphere of it in water has no strong, clear peak between 0.5 and 5 eV, but rises to 66 μm² per μm³ by 5 eV. The sphere's plasmon needs ε₁ near −3.5 and a small ε₂.", "From 1.21 eV to 1.99 eV, ε₁ is negative for one polarisation and positive for another, and that is the widest of several such stretches. But to count as hyperbolic it has to be larger in size than ε₂ in both, and no such range is 0.05 eV wide. Within that stretch it comes nearest at 1.44 eV, where ε is −4.2 + 28i across c and 9.6 + 27i along c.", "The remaining notes are on the crystal's structure and ground state.", "One compound that might be among its lowest competing phases, Ce₁₁Ni₄In₉ (from the Materials Project, space group Cmmm, with 24 atoms in its primitive cell), went uncalculated, so the energy above the hull may be too low."]}, "run_times": {"this_property": ["r²SCAN single point with independent-particle optics (10 atoms, 300 k-points, 127 empty bands): 31 min on 4 vCPUs (AMD EPYC)."]}}